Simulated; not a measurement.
{"formula": "C2H4N8O2Zn", "space_group": "C2/c", "property": "relaxed structure and formation energy", "method": {"name": "r²SCAN+rVV10", "program": "dft", "known_error": "On molecular and organic crystals with hydrogen in our tests, none with a Hubbard U, it put 14 formation energies 0.1 eV per atom below their measured enthalpies, and made volumes 5% too small, on average. Its competing phases and elements may have used one too. Put on one zero, their energies agreed within 0.13 meV per atom in nine of ten, but about one magnetic run in fifty ended in another state."}, "notes": ["A learned potential took the relaxation's first steps, and DFT finished it. No distortion of lower symmetry was looked for, except any that an order of spins or orbitals brings, so the crystal may be unstable against one.", "The hull is built from a list of measured and predicted phases of these elements, in the same method. Most of those were relaxed by a learned potential and then loosely by DFT, which in a few left the potential's cell as it was.", "The formation energy leaves out zero-point energy, which matters with so much hydrogen.", "An organic compound can lie far above the hull and still keep, since its bonds change only over high barriers.", "The groups are judged by their atoms' distances, and leave out bonds to metals.", "A label such as N1 counts that element's sites, in the structure's order.", "The formation energy is relative to hcp Zn, graphite, O₂ molecules, N₂ molecules and H₂ molecules.", "Our list of phases has no other structure of this formula, so none was compared.", "The gap in r²SCAN+rVV10 is typically 20 to 30% too narrow, by our tests."], "structure": {"cell": {"a": 10.687, "b": 10.424, "c": 7.486, "beta": 127.69}, "sites": [["Zn", "4e", 0, 0.2138, 0.25], ["C", "8f", 0.0835, 0.4943, 0.3418], ["O", "8f", 0.005, 0.2211, 0.5284], ["N", "8f", 0.1638, 0.3842, 0.4025], ["N", "8f", 0.1755, 0.4093, 0.9759], ["N", "8f", 0.1834, 0.038, 0.8757], ["N", "8f", 0.1906, 0.0848, 0.42], ["H", "8f", 0.0458, 0.1504, 0.6367], ["H", "8f", 0.0771, 0.2686, 0.9779]], "relaxed_in": "r²SCAN+rVV10", "before_relaxation": {"source": "a measured one from the Crystallography Open Database", "space_group": "C2/c", "cell": {"a": 10.821, "b": 10.476, "c": 7.727, "beta": 128.07}, "sites": [["Zn", "4e", 0, 0.2131, 0.25], ["C", "8f", 0.0831, 0.4934, 0.3423], ["O", "8f", 0.0001, 0.2163, 0.5166], ["N", "8f", 0.1633, 0.384, 0.4022], ["N", "8f", 0.1724, 0.4102, 0.9743], ["N", "8f", 0.1864, 0.0378, 0.8777], ["N", "8f", 0.1916, 0.085, 0.4215], ["H", "8f", 0.048, 0.1628, 0.6194], ["H", "8f", 0.0649, 0.2574, 0.9796]]}}, "values": {"formation_energy_eV_per_atom": -0.253, "energy_above_hull_meV_per_atom": 230, "cohesive_energy_eV_per_atom": 4.4, "band_gap_eV": 4.68, "gap_is_direct": false, "least_direct_gap_eV": 4.7, "density_g_per_cm3": 2.39, "volume_Å3_per_atom": 9.71, "magnetic_order": "none", "covalent_groups_of_non_metals_per_formula_unit": {"C2N8": 1, "H2O": 2}, "dimensions_of_bonding": 1, "is_polar": false, "nearest_neighbours_Å": {"O–H": 0.98, "N–N": 1.31, "C–N": 1.33, "Zn–O": 2.05}, "neighbours": {"Zn": "2 O at 2.05 Å and 4 N (2 at 2.10 and 2 at 2.25 Å) [ZnO₂N₄ octahedron, angles 76 to 100°]", "C": "2 N at 1.33 Å and 1 C at 1.44 Å", "O": "2 H at 0.98 Å (111° apart) and 1 Zn at 2.05 Å", "N1": "1 N at 1.33 Å, 1 C at 1.33 Å (N–N–C 104°) and 1 Zn at 2.25 Å", "N2": "1 N at 1.33 Å and 1 C at 1.33 Å (N–N–C 105°)", "N3": "2 N at 1.31 and 1.33 Å (109° apart)", "N4": "2 N at 1.31 and 1.33 Å (110° apart) and 1 Zn at 2.10 Å", "H1 and H2": "1 O at 0.98 Å, facing 1 N at 1.81 to 1.88 Å (O–H···N 156 to 162°)"}, "lowest_mixture_of_other_formulas": [{"formula": "C3H6N6", "space_group": "P2_1/c", "share_of_atoms": 0.441, "formation_energy_eV_per_atom": -0.23}, {"formula": "N2", "space_group": "P4_2/mnm", "share_of_atoms": 0.275, "formation_energy_eV_per_atom": -0.047, "structure_is_from": "the Materials Project"}, {"formula": "NH4CH2O2N", "space_group": "Ibam", "share_of_atoms": 0.108, "formation_energy_eV_per_atom": -0.731, "structure_is_from": "the Materials Project"}, {"formula": "ZnCO3", "space_group": "R-3c", "share_of_atoms": 0.098, "formation_energy_eV_per_atom": -1.623, "structure_is_from": "the Materials Project"}, {"formula": "ZnO", "space_group": "P6_3mc", "share_of_atoms": 0.078, "formation_energy_eV_per_atom": -1.665, "structure_is_from": "the Materials Project"}], "energy_above_that_mixture_meV_per_atom": 230}, "measured": ["Measured at 153 K: a = 10.821 Å, b = 10.476 Å, c = 7.727 Å and β = 128.07° (Chen et al., Dalton transactions, 2016; COD 7040759). The relaxed volume is 4.3% smaller. In the measured cell, the relaxed fractional coordinates put every atom but H within 0.09 Å of its measured place, and every H within 0.20 Å. A measured place of H is often rough, above all where it was found with X-rays, which hardly see H and put it too near the atom that it is bonded to.", "Measured: volume 10.14 Å³/atom (153 K, diffraction)."], "notes_on_the_results": {"notes": ["The strongest bonds, judged by their lengths, form chains, and the shortest contact between those is N–H at 1.81 Å. Between atoms other than H it is O–N at 2.74 Å.", "The relaxed crystal is itself among the listed phases, and the Materials Project or the COD lists a sample in its space group.", "No moments survive from a start with parallel spins.", "The band gap is indirect, from the zone-boundary point k = (0.5, 0.5, 0) to a point near k = (0, 0.42, 0). The least direct gap lies at a point near k = (0, 0.42, 0). Here k is in the reciprocal axes of the conventional cell."]}, "run_times": {"relaxation_and_ground_state": ["The learned potential PET-MAD, first guess at the structure, which DFT may not use (34 atoms): 17 s on 4 vCPUs (Intel Xeon).", "r²SCAN+rVV10 single point (34 atoms, 3×3×3 k-mesh, spin-polarised): 20 s on 16 vCPUs (AMD EPYC).", "r²SCAN+rVV10 relaxation, 2 runs (34 atoms): 15 s (5×5×5 k-mesh, 2 steps) and 22 s (3×3×3 k-mesh, 12 steps) on 16 vCPUs (AMD EPYC).", "r²SCAN+rVV10 single point with band energies, 2 runs (34 atoms, 3×3×3 k-mesh): 9 s (bands at 33 k-points) and 12 s (bands at 75 k-points) on 16 vCPUs (AMD EPYC).", "Together these used 22 vCPU-minutes."]}}